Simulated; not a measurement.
{"step": "CH3CH2CH* → CH3CH2C* + H*", "face": "Al₃Ta(110)", "about": "Part of a network of reactions for the thermal atomic layer deposition of Al3Ta on itself. The slab was cut from the crystal at rev-vdW-DF2's lattice (a = 3.846, c = 8.550 Å), and is 8.1 Å thick, with its lowest 57% of atoms held and Al outermost. In rev-vdW-DF2 it had the lowest surface energy of 23 endings of 9 low-index faces that aren't polar, each in its smallest cell, at chemical potentials midway between those of the film's equilibria with its two neighbouring solids. In rev-vdW-DF2's tests of this slab with Cl, CO and an adatom, a finer k-mesh than the energies' moved an energy of adsorption by up to 0.01 eV (0.7%), a wider cell (where the site was the same) by 0.01 eV (0.6%), and more held layers by 0.04 eV (2.3%), where the percentages are of those energies' mean size.", "method": "Plane-wave PAW DFT in our DFT code. rev-vdW-DF2 made the structures and vibrations, from starts that learned potentials proposed, and r²SCAN+rVV10, optB88-vdW and RPBE are single points on those structures. optB88-vdW is close kin to rev-vdW-DF2, so their agreement shows little, and RPBE has no dispersion, so it binds large fragments too weakly. A star marks what is adsorbed. Each fragment is alone in its cell on a clean face, where a film that grows is crowded and rough. Energies are electronic, with no zero-point energy unless they say so. The slab is Al66Ta18, with its lowest 48 atoms held, in a cell of 1.40 nm² by 25 Å, with a dipole correction. Its k-mesh is 2×2 shifted for structures and 3×3 for energies, which are extrapolated from a Gaussian smearing of 0.2 eV. Each energy had a search for lower electronic states. rev-vdW-DF2's also tested for a magnet, and the other methods have spin only where it found one. Wavenumbers are with the slab held still, so by the reduced mass the stretch of a bond to one of its atoms is too low, by up to about half where that atom is much the lighter. Reactants and products are each at their lowest found, and apart, from runs that aren't among those timed here. Atoms count as bonded within 1.22 times the sum of their covalent radii plus 0.1 Å, and hollows of different stacking aren't told apart.", "search": "The learned potential PET-MAD began 18 scans and 40 guesses with the bonds half made, and refined the lowest, which it also tried at 24 other places. Another learned potential climbed from 32 copies of the lowest tops. DFT tried 2 of the lowest paths, and a lower one may exist. Moves between sites and conformers are taken to be faster than the step. One calculator jumped between all these structures, which is the likely cause of any warning on its trajectory's energy.", "known_errors": ["Against 15 barriers of small molecules on Ru, Rh, Ir and NiAl, derived from measurements (three are those of functionals that match molecular beams, one of them RPBE), the mean absolute error was 0.41 eV (46% of the mean size) in rev-vdW-DF2, 0.50 (55%) in r²SCAN+rVV10, 0.35 (39%) in optB88-vdW and 0.16 (18%) in RPBE. On average rev-vdW-DF2 put the 7 from the gas 0.56 eV (77%) too low, the 5 splittings on the surface 0.29 eV (31%) too low and the 3 recombinations 0.28 eV (22%) too high. In rev-vdW-DF2, 29 differences between them of over 0.2 eV (0.87 on average) were 58% off, and 86% had the right sign. So rev-vdW-DF2 missed our pass mark (0.2 eV and 25%, with differences under 50% off and 85% right in sign). RPBE met it. Trends between faces are barely tested. No measured case had a halogen, a precursor or a large ligand, or was on Mo or a silicide.", "A random 162 steps were searched again on PET-MAD alone, about three times as hard and from another seed. In rev-vdW-DF2 its top was over 0.1 eV lower (about 14% of a typical barrier) in 24, and that much higher in 11. Only 10 of the lower ones were converged saddles that lead to the products, and those were at most 0.5 eV lower.", "As a test of the program alone, VASP made r²SCAN+rVV10 single points on the same structures for 1099 steps of smaller fragments without spin. Its barriers differed from our DFT code's by a mean 0.004 eV (0.6% of their mean size), and by at most 0.03."], "outcome": "The top is a saddle that was converged on DFT's forces, with a negative curvature along its mode. DFT relaxations from its two sides gave the structures before and after it. Those could stop at 0.05 eV/Å, so either may be a shelf and no true minimum.", "top_above_the_reactants_eV": {"rev-vdW-DF2": 0.86, "r²SCAN+rVV10": 0.87, "optB88-vdW": 0.92, "RPBE": 1.05, "range": "0.19 eV, 21% of their mean size (0.06 eV without RPBE)"}, "reaction_energy_eV": {"rev-vdW-DF2": 0.55, "r²SCAN+rVV10": 0.6, "optB88-vdW": 0.56, "RPBE": 0.73, "range": "0.18 eV, 30% of their mean size (0.05 eV without RPBE)", "signs": "agree"}, "rates": {"about": "By transition-state theory, at kT/h over the highest in free energy of the top and the two sides, with no tunnelling, diffusion or count of equivalent paths. Where two fragments meet, a constant is per site, and is to be multiplied by both coverages. The adsorbate's atoms vibrate harmonically on a rigid slab, with imaginary modes and those under 50 cm⁻¹ raised to that, which understates the entropy of what is loosely bound.", "°C": [200, 300, 400], "forward": {"rev-vdW-DF2_zero_point_change_to_the_top_eV": -0.15, "rev-vdW-DF2_prefactor_over_the_top_at_300_°C_per_s": "7.0e+12", "log10_rate_constant_per_s": {"rev-vdW-DF2": [5.3, 6.7, 7.6], "r²SCAN+rVV10": [5.1, 6.5, 7.5], "optB88-vdW": [4.6, 6.1, 7.2], "RPBE": [3.2, 4.9, 6.2], "range": [2.1, 1.8, 1.4], "range_without_RPBE": [0.7, 0.6, 0.4]}}, "backward": {"rev-vdW-DF2_zero_point_change_to_the_top_eV": -0.01, "rev-vdW-DF2_prefactor_over_the_top_at_300_°C_per_s": "1.2e+13", "log10_rate_constant_per_s": {"rev-vdW-DF2": [9.9, 10.5, 10.9], "r²SCAN+rVV10": [10.3, 10.9, 11.2], "optB88-vdW": [9.3, 10.0, 10.5], "RPBE": [9.8, 10.4, 10.8], "range": [1.0, 0.9, 0.7], "range_without_RPBE": [1.0, 0.9, 0.7]}}}, "in_rev-vdW-DF2": {"apart": {"CH3CH2CH*": "C to 2 Al", "CH3CH2C*": "C to 2 Al and 1 Ta", "H*": "H to 2 Al"}, "along_the_path": {"before": {"eV_against_the_top_on_the_structures_mesh": -0.52, "parting_C1–H2_Å": 1.16, "bonded": "C to 2 Al and 1 Ta; H to 1 Ta"}, "top": {"eV_against_the_top_on_the_structures_mesh": 0.0, "parting_C1–H2_Å": 1.74, "bonded": "C to 2 Al and 1 Ta; H to 1 Ta"}, "after": {"eV_against_the_top_on_the_structures_mesh": -0.18, "parting_C1–H2_Å": 2.37, "bonded": "C to 2 Al and 1 Ta; H to 2 Al and 1 Ta"}}, "at_the_top": {"bonds_to_the_slab_Å": {"C1–Al(s)": [1.94, 1.96], "C1–Ta(s)": [2.46], "H2–Ta(s)": [1.83]}, "own_bonds_Å": {"C1–C3": 1.52, "C3–H4": 1.11, "C3–H5": 1.11, "C3–C6": 1.53, "C6–H7": 1.1, "C6–H8": 1.1, "C6–H9": 1.1}, "bader_charge_e": -2.05, "bader_charges_e": {"C1": -1.63, "H2": -0.42, "C3": 0.08, "H4": -0.03, "H5": -0.03, "C6": 0.03, "H7": -0.01, "H8": -0.01, "H9": -0.02}, "work_function_eV": {"clean": 4.01, "with_it": 3.98}, "d_band_centre_of_the_bonded_atoms_when_clean_eV": 0.47, "largest_move_of_a_slab_atom_Å": 0.22, "wavenumbers_cm-1": "710i 57 97 138 175 262 323 415 474 538 785 901 1033 1051 1084 1235 1278 1354 1420 1436 1443 1672 2823 2843 2924 2985 3000", "structure_Å": "C1 0.00 0.00 0.95; H2 0.41 1.65 0.57; C3 -0.08 0.50 2.38; H4 -0.95 1.18 2.49; H5 0.81 1.12 2.63; C6 -0.20 -0.63 3.41; H7 -0.26 -0.23 4.43; H8 0.67 -1.30 3.34; H9 -1.10 -1.23 3.22; Ta(s) -0.02 1.24 -1.17; Al(s) 1.46 -0.99 0.14; Al(s) -1.49 -0.95 0.10"}}, "run_times": ["a search for a fragment's poses with the learned potential PET-MAD (93 atoms): 613 s on 16 vCPUs (Intel Xeon).", "a search for a step's saddles with the learned potential PET-MAD (93 atoms): 431 s on 16 vCPUs (AMD EPYC).", "rev-vdW-DF2 search for a saddle and its ends in our DFT code, with the learned potential PET-MAD choosing the steps (93 atoms): 503 s on 16 vCPUs (AMD EPYC).", "rev-vdW-DF2 relaxation of a slab in our DFT code (84 atoms): 35 s on 16 vCPUs (AMD EPYC).", "rev-vdW-DF2 single point on a slab in our DFT code, with a search for lower electronic states, 3 runs (84 to 93 atoms): 18 to 240 s each on 16 vCPUs (AMD EPYC, Intel Xeon).", "r²SCAN+rVV10 single point on a slab in our DFT code, with a search for lower electronic states, 2 runs (84 to 93 atoms): 126 to 520 s each on 16 vCPUs (AMD EPYC, Intel Xeon).", "optB88-vdW single point on a slab in our DFT code, with a search for lower electronic states, 2 runs (84 to 93 atoms): 29 to 57 s each on 16 vCPUs (AMD EPYC).", "RPBE single point on a slab in our DFT code, with a search for lower electronic states, 2 runs (84 to 93 atoms): 28 to 39 s each on 16 vCPUs (AMD EPYC).", "searches for saddles and their ends with a learned potential, and not DFT (93 atoms): 18 s on one shared H100.", "rev-vdW-DF2 force constants of an adsorbate by finite differences in our DFT code, 2 runs (93 atoms): 524 to 666 s each on 16 vCPUs (Intel Xeon)."]}